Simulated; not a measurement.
{"formula": "Ca2P2Se6", "space_group": "P2_1/c", "property": "Seebeck coefficient against doping and temperature", "of": {"carriers": "electrons"}, "method": {"name": "Boltzmann equation at a constant relaxation time, on r²SCAN's bands with spin–orbit coupling", "program": "The DFT code and BoltzTraP2 26.3.1", "known_error": "In our only tests with gaps over 1 eV in r²SCAN, on three oxides and TiCoSb, whose gaps reach 2.2 eV, it fell short of all 14 measured coefficients, typically by a third. Our checks add no k-points between the lines that a note describes, so a value can occasionally be off by several times what they show, above all where many bands cross near an edge, as in a supercell."}, "notes": ["Each mass is that of one parabolic band with as many electrons and the same conductivity or Seebeck coefficient.", "The values without an axis are for grains of all orientations side by side. In so low a symmetry the axes are the conductivity's principal ones, which are found anew at each doping and temperature.", "While one sign of carrier conducts, the coefficient depends on how the relaxation time changes with energy, and not on its length. The second set of values has scattering in proportion to the density of states, which in doped crystals missed measurements by more, nearly always falling short, and sometimes had the wrong sign.", "The highest power factor is sought among the dopings of 10¹⁷ to 10²¹ per cm³ that give the coefficient the carriers' own sign, and leave the Fermi level within 0.5 eV of the gap.", "Doping only moves the Fermi level in the static crystal's bands, which is crude at 10²¹ per cm³. Phonon drag and polarons are left out, and whether the crystal can be so doped or so heated isn't calculated.", "The remaining notes are on the crystal's structure and ground state.", "The gap in r²SCAN is typically 20 to 30% too narrow, by our tests."], "caution": "The crystal's structure or ground state is in some doubt; see the notes after the results.", "structure": {"cell": {"a": 6.897, "b": 7.575, "c": 11.697, "beta": 124.04}, "sites": [["Ca", "4e", 0.2145, 0.1154, 0.2529], ["P", "4e", 0.1289, 0.6064, 0.0636], ["Se", "4e", 0.0947, 0.1898, 0.9352], ["Se", "4e", 0.2737, 0.7011, 0.9493], ["Se", "4e", 0.3877, 0.0127, 0.7631]], "relaxed_in": "r²SCAN", "starting_structure": "a measured one from the Crystallography Open Database"}, "values": {"net_doping_per_cm3": [1e+18, 1e+19, 1e+20, 1e+21], "seebeck_coefficient_microvolt_per_K": {"300 K": [-612, -415, -227, -87], "600 K": [-711, -513, -317, -134], "900 K": [-753, -554, -356, -163]}, "seebeck_coefficient_with_scattering_by_density_of_states_microvolt_per_K": {"300 K": [-545, -348, -159, -42], "600 K": [-642, -444, -250, -85], "900 K": [-699, -500, -304, -122]}, "seebeck_coefficient_by_axis_microvolt_per_K": {"best conducting": {"300 K": [-602, -405, -217, -83], "600 K": [-700, -502, -307, -126], "900 K": [-744, -545, -348, -154]}, "second": {"300 K": [-629, -432, -241, -75], "600 K": [-712, -514, -317, -128], "900 K": [-753, -555, -357, -164]}, "third": {"300 K": [-643, -446, -262, -119], "600 K": [-752, -554, -357, -163], "900 K": [-782, -584, -385, -185]}}, "conductivity_over_relaxation_time_1e18_per_ohm_m_s": {"300 K": [0.018, 0.18, 1.8, 15], "600 K": [0.015, 0.15, 1.5, 13], "900 K": [0.012, 0.12, 1.2, 11]}, "conductivity_over_relaxation_time_by_axis_1e18_per_ohm_m_s": {"best conducting": {"300 K": [0.037, 0.37, 3.6, 28], "600 K": [0.028, 0.28, 2.7, 23], "900 K": [0.022, 0.22, 2.1, 18]}, "second": {"300 K": [0.012, 0.12, 1.2, 10], "600 K": [0.01, 0.1, 1.0, 8.4], "900 K": [0.0083, 0.083, 0.82, 7.0]}, "third": {"300 K": [0.0059, 0.059, 0.6, 7.6], "600 K": [0.0067, 0.067, 0.68, 7.1], "900 K": [0.0064, 0.064, 0.64, 6.3]}}, "fermi_level_above_the_conduction_band_bottom_eV": {"300 K": [-0.12, -0.06, 0.01, 0.12], "600 K": [-0.3, -0.18, -0.06, 0.09], "900 K": [-0.51, -0.33, -0.15, 0.06]}, "conductivity_mass_in_electron_masses": {"300 K": [1.5, 1.6, 1.6, 1.9], "600 K": [1.9, 1.9, 1.9, 2.2], "900 K": [2.3, 2.3, 2.4, 2.7]}, "seebeck_mass_in_electron_masses": {"300 K": [2.5, 2.5, 2.6, 3.1], "600 K": [2.7, 2.7, 2.7, 2.6], "900 K": [2.5, 2.5, 2.5, 2.3]}, "highest_power_factor_over_relaxation_time_1e10_W_per_m_K2_s": {"300 K": 13, "600 K": 24, "900 K": 28}, "doping_at_that_power_factor_per_cm3": {"300 K": 6e+20, "600 K": 6e+20, "900 K": 8e+20}, "seebeck_coefficient_at_that_power_factor_microvolt_per_K": {"300 K": -116, "600 K": -169, "900 K": -185}, "gap_of_these_bands_eV": 2.58}, "ground_state": {"method": "r²SCAN", "program": "dft", "energy_above_hull_meV_per_atom": 0, "magnetic_order": "none"}, "notes_on_the_results": {"notes": ["The bands have a gap of 2.58 eV, against a gap of 2.61 eV without spin–orbit coupling.", "Within 0.3 eV of their bottom, the conduction bands have minima at the zone-boundary point k = (0.5, 0, 0) (one valley), at the zone-boundary point k = (0.5, 0.5, 0) (one valley, 0.08 eV higher) and at Γ (one valley, 0.22 eV higher). Here k is in the reciprocal axes of the conventional cell. Valleys with a barrier of under 15 meV between them count as one. Where two bands cross, the interpolation can make the crossing look like a valley.", "The sums count the calculated bands' states within 1.2 eV of the band edges, with BoltzTraP2's limit on the Fermi function's argument (fd._FD_XMAX) set to 60. For the second set, our script finds the mean squared velocity at each energy in bins of 0.005 meV, on up to eight randomly shifted k-meshes.", "BoltzTraP2 interpolated the bands from 459 k-points that symmetry leaves distinct, and misses further points near the edges by about 1 meV. The crystal's lattice planes lie up to 9.7 Å apart, so each k-point near a band edge was put on a line of 12 across the zone, at right angles to those planes. As a check, the sums were repeated with lines of half as many, and with a Fourier series that is smoother from one line to the next, each time with other random shifts. That changes the given tables of Seebeck coefficients and conductivities by 4% or less, with a coefficient's size taken as at least 86 μV/K and at most 500.", "The remaining notes are on the crystal's structure and ground state.", "Learned potentials relaxed some other structures of this formula and put them higher, and DFT didn't calculate them, so one may still be lower."]}, "run_times": {"this_property": ["r²SCAN+SOC single point with band energies, 4 runs (20 atoms, 24 k-points): from 20 s (bands at 5 k-points) to 2.0 min (bands at 100 k-points) on 16 vCPUs (AMD EPYC), summing to 4.9 min.", "r²SCAN+SOC single point with band energies, 2 runs (20 atoms, 24 k-points, bands at 132 k-points): 3.2 to 7.8 min each on 16 vCPUs (Intel Xeon).", "BoltzTraP2, band interpolation and Boltzmann transport, 3 runs (20 atoms, 22 bands): from 18 s to 24 s (both of those: 459 irreducible k-points) on 4 vCPUs (AMD EPYC), summing to 63 s.", "BoltzTraP2, band interpolation and search for valleys (20 atoms, 22 bands, 201 irreducible k-points): 2 s on 4 vCPUs (AMD EPYC).", "Together these used 4.3 vCPU-hours."]}}